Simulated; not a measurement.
{"formula": "Bi2Te2S", "space_group": "R-3m", "property": "point defect", "of": {"defect": "Ce on Bi's site"}, "method": {"name": "HSE06 supercell at one k-point, with the atoms held where r²SCAN+rVV10 left them after a search in PBEsol, and corrected for its size", "program": "VASP 6.6.1, with our DFT code for the band gap and the permittivities, and pydefect 0.10.1 for the correction", "known_error": "Levels of a 4f shell weren't checked against measurement, but in r²SCAN Eu's lay 1.1 and 2.9 eV nearer the valence band, in two crystals, than an empirical model of spectra puts them."}, "notes": ["Charges from +1 to −1 were calculated, in a supercell of 50 atoms whose images lie 11.3 Å apart. There, at one mean-value k-point, away from Γ, VASP relaxed eight defect structures with PBEsol, and then, with r²SCAN+rVV10, the best at each charge that the defect held. A relaxation stops, often at its first step in the second functional, once it is predicted to gain under 4 meV more in the first or 8 meV in the second, and that gain is counted. One that runs out of steps may have up to 50 meV left. The size correction (after Kumagai and Oba) uses a static permittivity of 16 to 84 by axis.", "Only the nearest neighbours are listed, so longer bonds may be left out.", "The remaining notes are on the crystal's structure and ground state.", "The ground state's two gaps alone don't show whether spin–orbit coupling has inverted the bands.", "Without spin–orbit coupling, the gap in r²SCAN+rVV10 of a compound of Pb, Bi or Po can be far wider than the real one, as it is in PbTe and Bi₂Te₃.", "With spin–orbit coupling a gap in r²SCAN+rVV10 is usually too narrow, unless the bands are inverted, so it needn't be nearer the real one than the gap without."], "caution": "The crystal's structure or ground state is in some doubt; see the notes after the results.", "values": {"host_band_gap_eV": 0.78, "stable_charges": [0], "further_charges_may_be_stable": true, "transition_levels": []}, "structure": {"cell": {"a": 4.256, "c": 30.538}, "sites": [["Bi", "6c", 0, 0, 0.3901], ["Te", "6c", 0, 0, 0.2185], ["S", "3a", 0, 0, 0]], "relaxed_in": "r²SCAN+rVV10", "starting_structure": "a measured one from the Crystallography Open Database"}, "ground_state": {"method": "r²SCAN+rVV10", "program": "our DFT code", "energy_above_hull_meV_per_atom": 0, "magnetic_order": "none"}, "notes_on_the_results": {"notes": ["VASP then ran HSE06 on three of the defect's structures and on the perfect cell, with the atoms held. Those are the states that were stable in r²SCAN or might become so, and the hybrid hasn't tested any other charge. The valence-band top is the perfect cell's highest level, moved by r²SCAN's step from its k-point to the true top, and the gap of 0.8 eV is HSE06's by our DFT code. These values leave out spin–orbit coupling, which narrows the ground state's gap by 0.41 eV.", "The defect is neutral at every Fermi level, with no level found in the gap. No positive state was found to be stable in the gap (though the crossing (+1/0) lies only 0.46 eV inside the valence band). No negative state was found to be stable in the gap (but no starting structure put a second electron into the first one's distortion).", "Counting from the valence-band top, the study from r²SCAN+rVV10's energies, in the same gap, has (+1/0) at 0.12 eV. That study's energy at a charge of 0 isn't plain r²SCAN's, whose self-interaction tends to spread a carrier. The trapped electron's energy is taken from its orbital, as calculated in the same structure without that carrier.", "At a charge of 0, with one unpaired electron and 98% of the atoms' spin on one Ce, it has 3 S at 2.83 Å and 3 Te at 3.21 Å, where Bi had 3 S at 3.01 Å and 3 Te at 3.03 Å, and lies 0.3 Å off the site.", "With self-interaction taken out, the study in r²SCAN traps an electron 0.66 eV from the conduction-band bottom, at a charge of 0. Methods can differ by half an eV or more on such a carrier, even on one structure.", "Where Ce has a partly filled d or f shell, its levels are less sure, since its structures and spins are r²SCAN's, and a hybrid too can misplace such a shell. Spin–orbit coupling is left out, though it is strong in the f shell of Ce. Not every starting structure settled in the search for a distortion that traps an electron at a charge of +1, so a lower state at a charge of 0 may have been missed.", "The remaining notes are on the crystal's structure and ground state.", "Learned potentials relaxed some other structures of this formula and put them higher, and DFT didn't calculate them, so one may still be lower."]}, "run_times": {"this_property": ["Our DFT code, r²SCAN single point, 2 runs (5 atoms): 3 s (64 k-points) and 5 s (338 k-points) on 4 vCPUs (AMD EPYC).", "Our DFT code, r²SCAN single point with band energies, 3 runs (5 atoms): from 3 s (169 k-points, bands at 3 k-points) to 6 s (169 k-points, bands at 88 k-points) on 4 vCPUs, summing to 14 s.", "Our DFT code, HSE06 single point with band energies (5 atoms, 100 k-points, bands at 3 k-points): 28 s on 16 vCPUs (AMD EPYC).", "Our DFT code, r²SCAN DFPT Γ-point phonons, permittivity and Born charges with their ground state (5 atoms, 338 k-points, further k-points of its own for the field's response): 2.3 min on 4 vCPUs (Intel Xeon 6975P-C).", "pydefect, finite-size charge corrections, 15 runs: 2 to 3 s each on 4 vCPUs, summing to 36 s.", "Its runs, timed or not, include those on the perfect crystal, and the semilocal search for the defect's structures."]}}